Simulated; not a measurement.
{"formula": "LiBr", "space_group": "P6_3mc", "property": "piezoelectric response", "method": {"name": "r²SCAN, from the Berry phases and stresses of strained cells, the Born charges and the vibrations at Γ, at 0 K", "program": "dft", "known_error": "In our tests of r²SCAN on three crystals like wurtzite, d₃₃ was 2 to 20% from the measured one, and a soft crystal's coefficients, or those whose electrons' and atoms' parts largely cancel, can be much further off."}, "notes": ["The coefficients are the independent ones of one domain, in Voigt's notation, with x along a and y in the plane of a and b. e is for a held strain, and d for a free crystal. Both change sign in the inverted crystal.", "The remaining notes are on the crystal's structure and ground state.", "The gap of a halide in r²SCAN is typically 25 to 35% too narrow, by our tests."], "structure": {"cell": {"a": 4.157, "c": 6.688}, "sites": [["Li", "2b", "1/3", "2/3", 0], ["Br", "2b", "1/3", "2/3", 0.3794]], "relaxed_in": "r²SCAN", "starting_structure": "a calculated one from the Materials Cloud three-dimensional crystals database, as copied in the data set Massive Atomic Diversity"}, "values": {"largest_longitudinal_e_C_per_m2": 0.29, "largest_longitudinal_d_pC_per_N": 16.3, "largest_shear_d_pC_per_N": 22.0, "size_of_hydrostatic_d_pC_per_N": 0.3, "largest_longitudinal_g_mV_m_per_N": 327, "largest_thickness_coupling_k2_percent": 5.5, "largest_shear_thickness_coupling_k2_percent": 8.8, "largest_clamped_film_e31f_C_per_m2": 0.27, "largest_harvesting_figure_GPa": 1.6, "e_C_per_m2": {"e15": -0.11, "e31": -0.14, "e33": 0.29}, "d_pC_per_N": {"d15": -15.3, "d31": -8.0, "d33": 16.3}, "elastic_constants_GPa": {"C11": 30.9, "C12": 17.2, "C13": 15.2, "C33": 32.5, "C44": 6.9}}, "ground_state": {"method": "r²SCAN", "program": "dft", "energy_above_hull_meV_per_atom": 0, "magnetic_order": "none"}, "notes_on_the_results": {"notes": ["The longitudinal e is largest in size along c, at +0.29 C/m². Of that, −0.21 comes from the electrons with the atoms held, and +0.50 from the atoms' shifts, which follow the vibration at 278 cm⁻¹ (92% Li, by kinetic energy).", "A plate's most nearly longitudinal thickness vibration has a coupling k² of up to 5.5%, with the plate's normal along c. Along it, the static permittivity with the cell held is 4.8, and the stiffness against stretching is 33 GPa. A shear thickness vibration's k² is up to 8.8%, with the normal along any direction 33° from c. Its motion is along (x, y, z) = (0.87, 0.00, −0.50) if the normal lies between x and z, with an e of 0.18 C/m² in size and a stiffness at zero field of 8.0 GPa. The static permittivity along that normal is 4.8.", "In a film that its substrate holds in the plane, the transverse coefficient e₃₁,f, which is the charge on its faces for a stretch in the plane, is up to 0.27 C/m² in size, with the film's normal along c. With that normal, e₃₁,f is −0.27 C/m² for any stretch in the plane. Of the −0.27, +0.20 comes from the electrons with the atoms held, and −0.47 from the atoms' shifts, which follow the vibration at 278 cm⁻¹ (92% Li, by kinetic energy). The harvesting figure e₃₁,f²/ε is up to 1.6 GPa, with the normal along c, where the film's relative permittivity is 5.1.", "In size, the largest longitudinal d is 16.3 pC/N, along c. The largest voltage coefficient g of a plate with electrodes on its faces, which is d over the free crystal's permittivity, both along its normal, is 327 mV m/N, along c. The largest shear coefficient of any cut is 22.0 pC/N in size, with the field along any direction 31° from c, and the shear in a plane that contains the field. The hydrostatic coefficient, which is the polarisation that an equal pressure on all sides gives, is 0.3 pC/N in size. For a field along the polar axis, in whichever sense gives the larger result, the least of the three principal strain coefficients is −8.0 pC/N."]}, "run_times": {"this_property": ["r²SCAN DFPT Γ-point phonons, permittivity and Born charges with their ground state (4 atoms, 144 k-points, further k-points of its own for the field's response): 9 s on 4 vCPUs (AMD EPYC).", "r²SCAN single point with Berry-phase polarisation, 5 runs (4 atoms, 144 k-points): 2 to 10 s each on 4 vCPUs, summing to 23 s.", "Together these used 2.1 vCPU-minutes."]}}